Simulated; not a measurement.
{"formula": "Cu(IO3)2", "space_group": "P2_1/m", "property": "effective masses", "method": {"name": "r²SCAN+rVV10 without spin–orbit coupling or phonons, as the bare bands' conductivity masses, averaged over each edge's carriers at 300 K", "program": "The DFT code and BoltzTraP2 26.3.1", "known_error": "We have no test on magnets or on bands as narrow as its electrons' and holes', whose masses depend strongly on the functional, and whose real carriers often hop as small polarons."}, "notes": ["The layers lie in the ab plane.", "A carrier's mass is the harmonic mean over directions.", "The distance to the next band is the least at one k-point, among the states within 0.1 eV of the edge.", "A density-of-states mass is that of one band with both spins which would hold as many carriers.", "The moments are held in their order, which a real crystal may have lost at 300 K. Another order, even of nearly the same energy, can halve or double a heavy mass.", "Values are capped at 50 mₑ. A heavier mass is only rough, and the interpolation's noise can make it far too light.", "Coordinates of k are in the reciprocal axes of the conventional cell.", "The remaining notes are on the crystal's structure and ground state.", "Without a U, the gap in r²SCAN+rVV10 of a compound with moments on an open d shell can be several times too narrow.", "r²SCAN+rVV10 can choose the wrong magnetic order, or give one to a crystal that really has none."], "caution": "Some of these results are doubtful; see the notes after them.", "values": {"electron_mass_mₑ": 3.3, "electron_masses_by_direction_mₑ": {"at 13° from the normal to the ab plane": 1.7, "along b": 4.6, "at 13° from a": 10}, "electron_mass_within_layers_mₑ": 5.8, "electron_density_of_states_mass_mₑ": 3.4, "effective_density_of_conduction_states_at_300_K_per_cm3": 1.6e+20, "conduction_bottom_at": "near k = (0, 0.08, 0)", "distance_to_the_next_conduction_band_of_its_spin_eV": 0.01, "distance_to_the_conduction_bottom_of_the_other_spin_eV": 1.59, "hole_mass_mₑ": 7.1, "hole_masses_by_direction_mₑ": {"along a": 4.0, "along b": 6.1, "normal to the ab plane": "over 50"}, "hole_mass_within_layers_mₑ": 4.8, "hole_density_of_states_mass_mₑ": 5.2, "effective_density_of_valence_states_at_300_K_per_cm3": 3e+20, "valence_top_at": "zone-boundary point k = (0.5, 0, 0)", "distance_to_the_next_valence_band_of_its_spin_eV": 0.09, "distance_to_the_valence_top_of_the_other_spin_eV": 0.41}, "structure": {"cell": {"a": 4.943, "b": 6.276, "c": 8.157, "beta": 91.91}, "sites": [["Cu", "2a", 0, 0, 0], ["I", "2e", 0.0271, 0.25, 0.6563], ["I", "2e", 0.4645, 0.25, 0.2639], ["O", "2e", 0.1378, 0.25, 0.8804], ["O", "2e", 0.6995, 0.25, 0.1023], ["O", "4f", 0.2393, 0.0309, 0.1913], ["O", "4f", 0.2478, 0.0349, 0.5956]], "relaxed_in": "r²SCAN+rVV10", "starting_structure": "a calculated one from the Materials Project"}, "ground_state": {"method": "r²SCAN+rVV10", "program": "dft", "energy_above_hull_meV_per_atom": 0, "magnetic_order": "ferromagnetic", "kind_of_order_is_decided_in_this_method": false}, "notes_on_the_results": {"notes": ["Holes, whose edge lies at the zone-boundary point k = (0.5, 0, 0): 3.96 mₑ along a, 6.13 along b and 230 normal to the ab plane, with a harmonic mean of 7.14. Within the layers the mass runs from 3.96 mₑ along a to 6.13 along b, with a harmonic mean of 4.81. Their density-of-states mass, that of one band with both spins which would hold as many carriers as all their valleys do, is 5.20 mₑ. At the edge's own wavevector, the next band of its spin lies 0.19 eV lower. Among the states within 0.1 eV of the edge, that vertical distance falls to about 0.09 eV. The other spin's edge lies about 0.41 eV lower.", "HSE06 puts the conduction bottom at Γ, so the electrons' masses may differ from these.", "HSE06 puts the valence top at zone-boundary point k = (0.5, 0, −0.5), so the holes' masses may differ from these.", "The gap of these bands, 1.08 eV, is well under HSE06's, 3.45, but HSE06 can overstate the gaps of such compounds, so either may be the nearer.", "The remaining notes are on the crystal's structure and ground state.", "The magnetic order is undecided, since the lowest states are too close to rank with confidence.", "The gap depends on the order: in r²SCAN+rVV10 and on the same k-points, another state, with opposed spins and no net moment, has a gap that is 0.11 eV wider."]}, "run_times": {"this_property": ["r²SCAN+rVV10 single point with band energies, 7 runs (18 atoms, 160 k-points, spin-polarised): from 18 s (bands at 1 k-point) to 59 s (bands at 289 k-points) on 16 vCPUs (AMD EPYC), summing to 4.4 min.", "BoltzTraP2, band interpolation and Boltzmann transport (18 atoms, 5 bands, 609 irreducible k-points): 31 s on 4 vCPUs (Intel Xeon).", "Together these used 73 vCPU-minutes."]}}